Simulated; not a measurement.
{"formula": "Ba2Sr4Ca", "space_group": "C2/m", "property": "magnetic moments under pressure", "method": {"name": "r²SCAN, from cells of slightly less and more volume with the shape and atoms relaxed, at 0 K", "program": "dft", "known_error": "In our tests of r²SCAN on three strongly magnetic metals, the net moment's fall with pressure was within 12% of the measured one in two of them, but three times too small in YFe₂, and in 29 crystals whose d ln m/d ln V was 1 or more, another meta-GGA found no magnetic order in half, and typically differed by a factor of two in the rest."}, "caution": "Some of these results are doubtful; see the notes after them.", "values": {"log_moment_slope_with_log_volume": 0.14, "hydrostatic_bulk_modulus_GPa": 10.2}, "structure": {"cell": {"a": 21.14, "b": 4.14, "c": 10.69, "beta": 119.68}, "sites": [["Ba", "4i", 0.2182, 0, 0.1482], ["Sr", "4i", 0.0736, 0, 0.7058], ["Sr", "4i", 0.3697, 0, 0.6033], ["Ca", "2a", 0, 0, 0]], "relaxed_in": "r²SCAN", "starting_structure": "a calculated one from the Alexandria database"}, "ground_state": {"method": "r²SCAN", "program": "dft", "energy_above_hull_meV_per_atom": 66, "magnetic_order": "antiferromagnetic"}, "notes_on_the_results": {"notes": ["With 2% less and more volume (steps of 0.02 in ln V), and the shape and atoms relaxed, in the same magnetic order, the pressure changes by +0.21 and −0.20 GPa, which is a bulk modulus of 10.2 GPa. Each 1% of volume changes a by 0.28%, b by 0.39% and c by 0.27%, and the angles too.", "The integral of the spin density's size, which is 0.52 μB per atom, changes by −0.33% when squeezed and by +0.22% when stretched, so d ln m/d ln V is 0.14.", "A small strain leads to a lower energy, so the structure may be unstable, and these results are for it with its symmetry kept.", "The remaining notes are on the crystal's structure and ground state.", "DFT often gives a metal weak moments that the real one lacks, so this one's may not be real."]}, "run_times": {"this_property": ["r²SCAN relaxation in a fixed cell, 9 runs (14 atoms, 144 k-points, spin-polarised): from 2.0 min (2 steps) to 4.3 min (3 steps) on 16 vCPUs (Intel Xeon), summing to 27 min."]}}